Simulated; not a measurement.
{"material": "amorphous As₂₇Ge₁₈Se₅₅", "family": "infrared chalcogenide glasses", "design": {"base": "Se", "second": "Ge", "second_percent": 18, "third": "As", "third_percent": 27, "fourth": null, "fourth_percent": 0}, "nominal_atomic_percent": {"As": 27.0, "Ge": 18.0, "Se": 55.0}, "method": "One cell of this glass, which learned potentials quenched from the melt and DFT then relaxed. One cell's values scatter about the glass's. The melts were cooled under a load, which was chosen to bring six trial glasses near their measured densities. So fast a quench leaves more disorder than a real glass has, and the composition may really crystallise or unmix. VASP then calculated the cells in r²SCAN+rVV10 at one k-point, without spin. A cell counts as relaxed if no force is over 0.15 eV/Å. A learned potential proposes how the ions follow a strain or a field, and directions in which it slides are pinned. That can leave one cell's modulus a fifth too high. The moduli are Voigt's averages, an upper bound. Neighbours are counted within 0.4 Å of the sum of their covalent radii but not across four-membered rings, and their means are over the atoms. The mean bond length averages each kind of bond's median. The formation energy is from the elements' crystals and molecules, whose runs had their own cutoff and k-meshes, with no correction. The electrons' responses are plain r²SCAN's. The spectrum is of independent electrons on a finer mesh, with the empty bands raised by HSE06's shift. Tauc's line is fitted where α is 100,000 to 400,000 per cm. The index is at 1550 nm, from that spectrum alone. The index leaves out the defects' absorption, below the Tauc gap or under 0.25 eV in r²SCAN. A nearly gapless cell's index can be a fifth from the others'.", "check_against_measurements": {"summary": "Against measurements on chalcogenide films and glasses, this method's mean error, and its root-mean-square error in a change, were: density 3% low and 4% (32 cases, and 1 with no value); Young's modulus 14% low and 20% (32 cases); index 7% high and 11% (18 cases); dielectric constant κ 4% high and 24% (8 cases, and 2 with no value); Tauc gap 22% low and 29% (27 cases). Over amorphous materials of all sorts, they were 1% high and 2% for 50 bond lengths, and 1% high and 13% for 53 coordination numbers. Between like materials the Tauc gap did no better than predicting no change. There were too few cases to judge dielectric constant κ. No formation energy or thermal conductivity was compared.", "properties": {"density": {"bar": "met", "least_change_taken_as_resolved": "10%"}, "Young's modulus": {"bar": "missed, with an error in a change of 20%, against a bar of 13% and 44% for predicting no change", "least_change_taken_as_resolved": "22%"}, "refractive index": {"bar": "missed, with an error in a change of 11%, against a bar of 3.5% and 22% for predicting no change", "least_change_taken_as_resolved": "13%"}, "mean bond length": {"bar": "missed, with an error in a change of 2.7% among films, against a bar of 2% and 22% for predicting no change", "least_change_taken_as_resolved": "4%"}, "mean coordination number": {"bar": "missed, with an error in a change of 13% (15% among films), against a bar of 10% and 69% for predicting no change", "least_change_taken_as_resolved": "17%"}}, "failed": {"Tauc gap, between like materials": "an error in a change of 29%, against a bar of 9% and 24% for predicting no change"}}, "atoms_in_the_cell": {"As": 26, "Ge": 18, "Se": 54}, "density_g_per_cm3": 4.338, "youngs_modulus_gpa": 14.701, "mean_coordination": 2.612, "mean_bond_length_angstrom": 2.414, "formation_energy_ev_per_atom": -0.114, "bulk_modulus_gpa": 12.041, "shear_modulus_gpa": 5.669, "failures": [], "structure_from_the_learned_potential": {"cubic_cell_side_angstrom": 14.177, "positions_angstrom": {"As": [[11.819, 12.843, 12.146], [5.558, 4.755, 6.216], [3.042, 3.497, 0.733], [7.431, 5.649, 10.42], [0.316, 7.22, 5.626], [9.861, 6.718, 1.675], [11.122, 3.862, 6.751], [8.972, 5.071, 7.229], [0.985, 7.552, 0.167], [9.745, 13.726, 11.032], [7.925, 7.737, 2.879], [12.755, 9.146, 8.64], [4.742, 3.31, 9.559], [13.57, 13.152, 10.435], [5.329, 1.142, 5.965], [9.788, 2.948, 12.562], [6.965, 3.193, 10.769], [9.963, 10.429, 6.554], [13.169, 6.085, 14.176], [5.652, 12.275, 10.743], [5.399, 12.715, 13.342], [7.624, 10.765, 10.44], [11.36, 8.492, 2.701], [8.231, 12.08, 1.862], [3.94, 3.066, 5.176], [3.851, 5.148, 7.999]], "Ge": [[12.681, 0.999, 9.295], [6.334, 5.325, 13.705], [10.97, 13.636, 6.645], [11.492, 2.652, 1.018], [4.645, 1.148, 8.325], [2.134, 0.903, 2.342], [4.644, 9.038, 9.9], [12.294, 9.372, 13.19], [10.455, 0.403, 3.377], [5.502, 9.928, 1.409], [13.895, 10.533, 4.214], [10.103, 2.254, 5.108], [1.63, 1.566, 10.319], [2.143, 13.18, 4.692], [7.351, 9.902, 8.12], [10.454, 5.121, 3.418], [1.48, 8.091, 8.871], [4.3, 6.483, 1.652]], "Se": [[9.237, 3.299, 0.738], [4.143, 10.706, 13.779], [6.025, 11.812, 2.75], [8.174, 0.175, 2.62], [12.917, 0.749, 6.943], [11.186, 12.611, 4.514], [9.017, 0.72, 12.993], [11.438, 5.87, 5.484], [7.716, 11.342, 6.304], [9.353, 8.606, 8.019], [12.824, 9.005, 6.114], [8.264, 6.162, 12.623], [3.724, 11.259, 9.813], [4.361, 13.166, 5.592], [1.304, 1.243, 4.555], [0.921, 5.644, 12.845], [8.579, 3.724, 4.015], [2.992, 7.522, 10.611], [8.982, 0.779, 6.605], [5.5, 8.457, 7.773], [11.948, 0.392, 1.549], [7.146, 3.435, 7.484], [9.633, 5.229, 9.564], [13.99, 2.931, 9.681], [9.445, 9.393, 3.856], [2.489, 5.172, 2.417], [0.964, 2.254, 0.795], [2.386, 7.936, 6.696], [6.31, 5.166, 1.903], [13.628, 6.904, 9.072], [2.331, 3.698, 6.879], [10.445, 1.54, 9.869], [2.068, 12.712, 2.336], [6.165, 3.072, 13.009], [11.254, 10.598, 11.441], [0.824, 8.272, 3.585], [11.7, 7.176, 12.621], [4.392, 6.689, 13.45], [1.133, 11.542, 5.969], [12.202, 2.89, 12.956], [3.158, 3.055, 11.317], [6.471, 8.966, 11.427], [0.618, 10.274, 9.215], [10.885, 11.988, 8.311], [7.487, 8.799, 0.76], [4.182, 8.534, 2.813], [2.5, 0.187, 8.575], [11.285, 10.216, 1.007], [4.295, 1.74, 1.89], [0.473, 9.521, 13.064], [0.875, 0.066, 11.979], [12.402, 3.887, 2.824], [7.673, 12.056, 13.582], [6.43, 14.074, 9.406]]}}, "structure_relaxed_by_dft": {"cubic_cell_side_angstrom": 14.225, "positions_angstrom": {"As": [[12.078, 13.064, 12.0], [5.985, 4.939, 6.07], [2.86, 3.322, 0.53], [7.649, 5.814, 10.301], [0.496, 7.881, 4.983], [10.046, 6.497, 1.573], [11.427, 3.786, 6.673], [9.365, 5.147, 7.23], [0.586, 7.354, 0.35], [10.007, 13.762, 10.727], [8.168, 7.47, 2.882], [12.587, 8.76, 8.104], [4.941, 3.459, 9.343], [13.898, 13.263, 10.296], [5.736, 1.382, 5.987], [9.822, 2.701, 12.53], [7.135, 3.339, 10.546], [9.54, 10.315, 7.092], [12.806, 5.964, 13.897], [4.642, 12.763, 11.598], [4.849, 12.425, 14.181], [6.74, 11.515, 11.05], [11.548, 8.288, 2.557], [8.051, 12.023, 2.183], [4.369, 3.211, 5.036], [4.272, 5.366, 7.825]], "Ge": [[12.926, 0.986, 9.083], [6.404, 5.243, 13.596], [10.991, 13.492, 6.653], [11.48, 2.327, 0.978], [5.04, 1.156, 8.327], [2.218, 0.838, 2.416], [4.104, 9.427, 10.314], [12.27, 9.405, 13.157], [10.312, 0.215, 3.495], [5.526, 9.51, 1.798], [0.009, 11.449, 4.196], [10.23, 2.136, 5.18], [1.877, 1.692, 10.067], [2.514, 13.443, 5.02], [6.788, 10.746, 8.721], [10.656, 4.926, 3.335], [1.396, 8.028, 8.547], [4.414, 6.119, 1.681]], "Se": [[9.239, 3.007, 0.666], [3.966, 10.163, 0.169], [6.057, 11.255, 3.307], [7.977, 0.115, 2.897], [12.981, 0.548, 6.726], [10.828, 12.369, 4.573], [9.003, 0.452, 12.719], [11.834, 5.711, 5.293], [7.681, 11.781, 6.779], [8.563, 9.124, 8.934], [12.931, 9.378, 5.728], [8.269, 6.302, 12.573], [2.84, 11.213, 11.235], [4.844, 13.466, 5.425], [1.673, 1.451, 4.659], [0.726, 5.546, 12.955], [8.756, 3.622, 4.003], [2.79, 7.436, 10.39], [9.119, 0.762, 6.79], [4.679, 9.911, 8.053], [11.77, 0.063, 1.631], [7.47, 3.612, 7.459], [9.925, 5.323, 9.587], [0.039, 2.931, 9.219], [9.739, 8.997, 3.965], [2.497, 4.909, 2.347], [0.864, 1.991, 0.861], [2.438, 8.31, 6.437], [6.455, 4.853, 1.719], [13.73, 6.615, 8.214], [2.708, 3.957, 6.658], [10.761, 1.66, 9.829], [2.232, 12.702, 2.685], [6.345, 3.027, 12.781], [11.33, 10.823, 11.487], [1.126, 9.375, 3.26], [11.709, 7.305, 12.221], [4.376, 6.521, 13.548], [1.377, 11.886, 6.275], [12.217, 2.485, 12.961], [3.237, 3.411, 10.989], [6.134, 9.237, 11.551], [0.146, 9.956, 9.165], [11.16, 11.809, 8.287], [7.516, 8.618, 0.863], [4.487, 7.889, 3.22], [2.838, 0.235, 8.467], [11.1, 10.006, 0.912], [4.286, 1.63, 1.594], [0.404, 9.396, 13.334], [1.02, 0.344, 11.823], [12.538, 3.63, 2.653], [7.228, 12.163, 14.125], [6.697, 0.154, 9.524]]}}, "run_times": ["melt and quench on a learned NEP in LAMMPS, and an anneal on PET-MAD-S 1.6, 6 runs (98 to 102 atoms): 1,129 to 1,376 s each on 4 vCPUs (AMD EPYC).", "r²SCAN+rVV10 relaxation in VASP, 6 runs (98 to 102 atoms): 308 to 1,547 s each on 16 vCPUs (AMD EPYC, Intel Xeon).", "r²SCAN response to a field in VASP, 4 runs (98 to 102 atoms): 961 to 1,937 s each on 16 vCPUs (AMD EPYC, Intel Xeon).", "r²SCAN+rVV10 force constants in VASP, 4 runs (98 to 102 atoms): 464 to 714 s each on 16 vCPUs (AMD EPYC, Intel Xeon).", "r²SCAN+rVV10 elastic constants in VASP, 6 runs (98 to 102 atoms): 746 to 1,053 s each on 16 vCPUs (AMD EPYC, Intel Xeon).", "HSE06 levels in VASP, 4 runs (98 to 102 atoms): 167 to 250 s each on 16 vCPUs (AMD EPYC, Intel Xeon).", "r²SCAN optical spectrum in VASP, 4 runs (98 to 102 atoms): 385 to 699 s each on 16 vCPUs (AMD EPYC, Intel Xeon)."]}